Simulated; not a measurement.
{"formula": "ZnS", "space_group": "P3m1", "property": "barrier to an ion's migration", "of": {"ion": "Zn", "charge": 2, "mechanism": "vacancy", "path": "the easiest"}, "method": {"name": "r²SCAN in a supercell, on paths from nudged elastic bands in the learned potential PET-OMat", "program": "The DFT code, with UPET 0.3.1 and ASE 3.30 for the paths", "known_error": "For doubly charged ions in crystals without moments we have compared only four barriers with measurements, which plain r²SCAN missed by 0.1 to 0.3 eV, three of them too low."}, "notes": ["Within one search, any second potential only recalculates the energies, with no atom moved, and its figures aren't given here.", "The remaining notes are on the crystal's structure and ground state.", "The gap in r²SCAN is typically 20 to 30% too narrow, by our tests."], "structure": {"cell": {"a": 3.81, "c": 56.043}, "sites": [["Zn", "1a", 0, 0, 0], ["Zn", "1a", 0, 0, 0.1112], ["Zn", "1a", 0, 0, 0.2778], ["Zn", "1a", 0, 0, 0.389], ["Zn", "1a", 0, 0, 0.5555], ["Zn", "1a", 0, 0, 0.7778], ["Zn", "1b", "1/3", "2/3", 0.0556], ["Zn", "1b", "1/3", "2/3", 0.2222], ["Zn", "1b", "1/3", "2/3", 0.4445], ["Zn", "1b", "1/3", "2/3", 0.611], ["Zn", "1b", "1/3", "2/3", 0.7223], ["Zn", "1b", "1/3", "2/3", 0.8889], ["Zn", "1c", "2/3", "1/3", 0.1667], ["Zn", "1c", "2/3", "1/3", 0.3334], ["Zn", "1c", "2/3", "1/3", 0.5], ["Zn", "1c", "2/3", "1/3", 0.6667], ["Zn", "1c", "2/3", "1/3", 0.8333], ["Zn", "1c", "2/3", "1/3", 0.9445], ["S", "1a", 0, 0, 0.0696], ["S", "1a", 0, 0, 0.2361], ["S", "1a", 0, 0, 0.3473], ["S", "1a", 0, 0, 0.5139], ["S", "1a", 0, 0, 0.7361], ["S", "1a", 0, 0, 0.9584], ["S", "1b", "1/3", "2/3", 0.0139], ["S", "1b", "1/3", "2/3", 0.1806], ["S", "1b", "1/3", "2/3", 0.4029], ["S", "1b", "1/3", "2/3", 0.5694], ["S", "1b", "1/3", "2/3", 0.6806], ["S", "1b", "1/3", "2/3", 0.8472], ["S", "1c", "2/3", "1/3", 0.1251], ["S", "1c", "2/3", "1/3", 0.2917], ["S", "1c", "2/3", "1/3", 0.4584], ["S", "1c", "2/3", "1/3", 0.6249], ["S", "1c", "2/3", "1/3", 0.7917], ["S", "1c", "2/3", "1/3", 0.9029]], "relaxed_in": "r²SCAN", "starting_structure": "a calculated one from the Materials Project"}, "values": {"barrier_eV": null}, "ground_state": {"method": "r²SCAN", "program": "dft", "energy_above_hull_meV_per_atom": 0, "magnetic_order": "none"}, "notes_on_the_results": {"notes": ["No barrier is given, since with the charge of Zn as a simple ion, the vacancy's supercell has no gap left, so either that isn't its charge or the supercell is too small.", "The search ran in the learned potential PET-OMat, in a supercell of 144 atoms that repeats every 7.6 Å, with the crystal's lattice held. The vacancy is made by removing Zn²⁺, against a uniform background charge.", "As the potential relaxes it in this supercell, without DFT, the vacancy is lowest at Zn17. It is as low at Zn1, 0.01 eV higher at Zn3, 0.01 eV higher at Zn8 and 0.01 eV higher at Zn10. In r²SCAN, Zn18 is the lowest, and Zn2 is as low, Zn11 is 0.01 eV higher, Zn4 is 0.01 eV higher, Zn13 is 0.01 eV higher, Zn7 is 0.01 eV higher, Zn8 is 0.01 eV higher, Zn6 is 0.01 eV higher, Zn12 is 0.02 eV higher, Zn9 is 0.02 eV higher, Zn15 is 0.02 eV higher, Zn16 is 0.02 eV higher, Zn14 is 0.02 eV higher, Zn5 is 0.02 eV higher, Zn1 is 0.03 eV higher, Zn17 is 0.04 eV higher, Zn3 is 0.04 eV higher and Zn10 is 0.05 eV higher. As DFT relaxed Zn4, an atom moved 0.9 Å, so its energy may be another form's.", "Energies are counted from the vacancy's lowest form, and the potential's values, in the same supercell, are in brackets. Those values and all of the potential's other figures below come from structures that the potential relaxed and DFT didn't. The vacancy's hop calculated in r²SCAN is one from Zn14 to Zn14, of 3.81 Å along a, with its saddle at 1.46 eV (0.40).", "DFT's steps broke off before they had settled the saddle at 1.46 eV, so that energy is only the last step's, and is no result. The potential's own energies, on structures that it relaxed and DFT didn't, give 0.40 eV in this supercell. Taken as they stand, DFT's give a path in the ab plane at 1.46 eV. That figure comes from a run that broke down, so it is no result."]}, "run_times": {"this_property": ["The learned potential PET-MAD, relaxations and nudged elastic bands for a vacancy's hops, then single points of the smaller cell in PET-OMat (143 atoms, at least 27 paths, minima and saddles relaxed again with 287 atoms): 4.7 h on 16 vCPUs (Intel Xeon).", "The learned potential PET-OMat, relaxations and nudged elastic bands for a vacancy's hops, then single points of the smaller cell in PET-MAD (143 atoms, at least 27 paths, minima and saddles relaxed again with 287 atoms): 83 min on 16 vCPUs (Intel Xeon).", "The learned potential PET-OMat, finite-difference Hessian to precondition DFT's steps, 19 runs (143 atoms): 1.9 to 3.0 min each on 4 vCPUs, summing to 43 min.", "r²SCAN single point, 71 runs (143 atoms, 1 k-point, charged cell): 24 s to 2.0 min each on 16 vCPUs (Intel Xeon), summing to 58 min.", "Together these used 116 vCPU-hours."]}}